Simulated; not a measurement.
{"formula": "BaHfSeS2", "space_group": "P4/mmm", "property": "Bader charges", "method": {"name": "r²SCAN+rVV10, with Bader's analysis of the density", "program": "our DFT code", "known_error": "In our tests on over 100 crystals, our DFT code's and VASP's mean charges of an element differed by 0.01 e in the median, and by about 0.3 e at most, in perchlorates, where our DFT code's match a calculation with all the electrons."}, "notes": ["A Bader charge is not an oxidation state: in a salt it's usually smaller, and in an alloy it also counts how the atoms share the space.", "Our own script averages the atoms' charges, and gives any maximum of the density on a bond between two like atoms of a non-metal or metalloid to those atoms.", "The values leave out spin–orbit coupling.", "The remaining notes are on the crystal's structure and ground state.", "With spin–orbit coupling a gap in r²SCAN+rVV10 is usually too narrow, so it needn't be nearer the real one than the gap without."], "caution": "The crystal's structure or ground state is in some doubt; see the notes after the results.", "values": {"mean_charges_e": {"Ba": 1.56, "Hf": 2.21, "Se": -1.23, "S": -1.27}, "mean_basin_volumes_Å3": {"Ba": 27.9, "Hf": 12.0, "Se": 31.8, "S": 28.6}}, "structure": {"cell": {"a": 4.964, "c": 5.233}, "sites": [["Ba", "1a", 0, 0, 0], ["Hf", "1d", 0.5, 0.5, 0.5], ["Se", "1c", 0.5, 0.5, 0], ["S", "2e", 0, 0.5, 0.5]], "relaxed_in": "r²SCAN+rVV10", "starting_structure": "a calculated one from the Alexandria database"}, "ground_state": {"method": "r²SCAN+rVV10", "program": "our DFT code", "energy_above_hull_meV_per_atom": 58, "magnetic_order": "none"}, "notes_on_the_results": {"notes": ["The remaining notes are on the crystal's structure and ground state.", "At its size, the gap in r²SCAN+rVV10 is typically 20 to 40% too narrow, by our tests, and can be under half the real one."]}, "run_times": {"this_property": ["Our DFT code, r²SCAN+rVV10 single point with Bader charges (5 atoms, 288 k-points): 10 s on 4 vCPUs (AMD EPYC)."]}}